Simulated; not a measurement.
{"series": "Ions by the loss of Cp from HfCpClₙ, in the gas", "what_changes": "the number of Cl ligands, n", "about": "These values are gathered from the members' own records, and the series may have further members that aren't given here. A pair of members is compared in the methods that have both. The methods disagree on it if two put it in opposite orders, each by more than any stated margin, and it's otherwise too close to tell if one is within that margin. Signs are counted likewise. A percentage is null where the mean size is within the margin. Agreement between methods doesn't show that they're right.", "quantities": [{"quantity": "the threshold at 0 K of dissociative attachment, with the electron on what is lost, in eV", "methods_and_checks": ["A threshold is the least energy that an electron has to bring for the parts at rest, with no barrier or resonance calculated, and a negative one means that the step gives out energy. Single points in PySCF, in a triple-zeta basis with diffuse functions (quadruple zeta for CCSD(T)), on ωB97X-D3(BJ) structures, with a shared spin–orbit shift and, unless the value is vertical, zero-point energy. A member may never have been made. Each ion has the lowest form that any start reached. Other isomers weren't searched for, and may lie lower. Thresholds of attachment aren't checked against measurements."], "members": [{"member": "e⁻ + HfCp → Hf + Cp⁻", "note": "In the reference determinant of CCSD(T), HfCp is a mixture of spins (⟨S²⟩ is 0.97, against 0.75 for a pure doublet), which makes CCSD(T) and B2GP-PLYP-D3(BJ) less sure. One determinant may give only part of the spin–orbit lowering of the free Hf, so thresholds that produce it may be too high.", "ωB97M-V": 2.42, "PBE0-D3(BJ)": 2.54, "r²SCAN-D4": 2.57, "B2GP-PLYP-D3(BJ)": 2.48, "CCSD(T)": 2.56}, {"member": "e⁻ + HfCpCl → HfCl + Cp⁻", "note": "The methods disagree on the spin of HfCpCl: the triplet is lower in r²SCAN-D4, by up to 0.03 eV. The relaxed HfCpCl is taken as the singlet in every method. In ωB97M-V, HfCpCl is a mixture of spins (⟨S²⟩ is 0.45, against 0.00 for a pure singlet), and no energy is corrected for that. Its own record has more doubts.", "ωB97M-V": 2.85, "PBE0-D3(BJ)": 2.96, "r²SCAN-D4": 3.03, "B2GP-PLYP-D3(BJ)": 2.92, "CCSD(T)": 2.76}, {"member": "e⁻ + HfCpCl2 → HfCl2 + Cp⁻", "note": "In the reference determinant of CCSD(T), HfCl2 is a mixture of spins (⟨S²⟩ is 0.51, against 0.00 for a pure singlet), which makes CCSD(T) and B2GP-PLYP-D3(BJ) less sure.", "ωB97M-V": 2.76, "PBE0-D3(BJ)": 2.95, "r²SCAN-D4": 3.0, "B2GP-PLYP-D3(BJ)": 2.96, "CCSD(T)": 2.82}, {"member": "e⁻ + HfCpCl3 → HfCl3 + Cp⁻", "ωB97M-V": 2.77, "PBE0-D3(BJ)": 2.71, "r²SCAN-D4": 2.62, "B2GP-PLYP-D3(BJ)": 2.86}], "agreement": {"margin": 0.05, "all methods": {"on_each_member's_sign": {"agree": 4, "disagree": 0}, "on_each_pair's_order": {"agree": 3, "disagree": 1, "too_close_to_tell": 2}}, "PBE0-D3(BJ) against ωB97M-V": {"on_each_member's_sign": {"agree": 4, "disagree": 0}, "on_each_pair's_order": {"agree": 4, "disagree": 0, "too_close_to_tell": 2}, "mean_difference": 0.09, "mean_absolute_difference_as_percent_of_the_mean_size": 4.4, "mean_absolute_difference_in_changes_between_members_as_percent_of_their_mean_size": 58.5}, "r²SCAN-D4 against ωB97M-V": {"on_each_member's_sign": {"agree": 4, "disagree": 0}, "on_each_pair's_order": {"agree": 3, "disagree": 0, "too_close_to_tell": 3}, "mean_difference": 0.105, "mean_absolute_difference_as_percent_of_the_mean_size": 6.7, "mean_absolute_difference_in_changes_between_members_as_percent_of_their_mean_size": 92.3}, "B2GP-PLYP-D3(BJ) against ωB97M-V": {"on_each_member's_sign": {"agree": 4, "disagree": 0}, "on_each_pair's_order": {"agree": 4, "disagree": 0, "too_close_to_tell": 2}, "mean_difference": 0.105, "mean_absolute_difference_as_percent_of_the_mean_size": 3.9, "mean_absolute_difference_in_changes_between_members_as_percent_of_their_mean_size": 33.8}, "CCSD(T) against ωB97M-V": {"on_each_member's_sign": {"agree": 3, "disagree": 0}, "on_each_pair's_order": {"agree": 2, "disagree": 1}, "mean_difference": 0.0367, "mean_absolute_difference_as_percent_of_the_mean_size": 3.6, "mean_absolute_difference_in_changes_between_members_as_percent_of_their_mean_size": 53.5}}}, {"quantity": "the threshold at 0 K of dissociative ionisation, in eV", "methods_and_checks": ["A threshold is the least energy that an electron has to bring for the parts at rest, with no barrier or resonance calculated, and a negative one means that the step gives out energy. Single points in PySCF, in a triple-zeta basis with diffuse functions (quadruple zeta for CCSD(T)), on ωB97X-D3(BJ) structures, with a shared spin–orbit shift and, unless the value is vertical, zero-point energy. A member may never have been made. Each ion has the lowest form that any start reached. Other isomers weren't searched for, and may lie lower. The check that follows covers only the members that are marked as within it. On 16 measured thresholds of dissociative ionisation (of halomethanes, three hydrides and three carbonyls), ωB97M-V is off by a mean of 0.25 eV (2.1%), which passes the limit of 3% that was set beforehand, as do its trends."], "members": [{"member": "e⁻ + HfCp → Hf⁺ + Cp + 2 e⁻", "note": "In the reference determinant of CCSD(T), HfCp is a mixture of spins (⟨S²⟩ is 0.97, against 0.75 for a pure doublet), which makes CCSD(T) and B2GP-PLYP-D3(BJ) less sure. In ωB97M-V, Hf⁺ is a mixture of spins (⟨S²⟩ is 0.91, against 0.75 for a pure doublet), and no energy is corrected for that. Its own record has more doubts.", "ωB97M-V": 10.66, "PBE0-D3(BJ)": 10.84, "r²SCAN-D4": 10.8, "B2GP-PLYP-D3(BJ)": 10.81, "CCSD(T)": 10.8}, {"member": "e⁻ + HfCpCl → HfCl⁺ + Cp + 2 e⁻", "note": "The methods disagree on the spin of HfCpCl: the triplet is lower in r²SCAN-D4, by up to 0.03 eV. The relaxed HfCpCl is taken as the singlet in every method. In ωB97M-V, HfCpCl is a mixture of spins (⟨S²⟩ is 0.45, against 0.00 for a pure singlet), and no energy is corrected for that. Its own record has more doubts.", "ωB97M-V": 11.61, "PBE0-D3(BJ)": 11.62, "r²SCAN-D4": 11.55, "B2GP-PLYP-D3(BJ)": 11.73, "CCSD(T)": 11.65}, {"member": "e⁻ + HfCpCl2 → HfCl2⁺ + Cp + 2 e⁻", "ωB97M-V": 12.21, "PBE0-D3(BJ)": 12.09, "r²SCAN-D4": 12.03, "B2GP-PLYP-D3(BJ)": 12.27, "CCSD(T)": 12.25}, {"member": "e⁻ + HfCpCl3 → HfCl3⁺ + Cp + 2 e⁻", "ωB97M-V": 12.33, "PBE0-D3(BJ)": 12.19, "r²SCAN-D4": 12.09, "B2GP-PLYP-D3(BJ)": 12.45}], "agreement": {"margin": 0.05, "all methods": {"on_each_member's_sign": {"agree": 4, "disagree": 0}, "on_each_pair's_order": {"agree": 6, "disagree": 0}}, "PBE0-D3(BJ) against ωB97M-V": {"on_each_member's_sign": {"agree": 4, "disagree": 0}, "on_each_pair's_order": {"agree": 6, "disagree": 0}, "mean_difference": -0.0175, "mean_absolute_difference_as_percent_of_the_mean_size": 1.0, "mean_absolute_difference_in_changes_between_members_as_percent_of_their_mean_size": 19.4}, "r²SCAN-D4 against ωB97M-V": {"on_each_member's_sign": {"agree": 4, "disagree": 0}, "on_each_pair's_order": {"agree": 6, "disagree": 0}, "mean_difference": -0.085, "mean_absolute_difference_as_percent_of_the_mean_size": 1.3, "mean_absolute_difference_in_changes_between_members_as_percent_of_their_mean_size": 22.5}, "B2GP-PLYP-D3(BJ) against ωB97M-V": {"on_each_member's_sign": {"agree": 4, "disagree": 0}, "on_each_pair's_order": {"agree": 6, "disagree": 0}, "mean_difference": 0.112, "mean_absolute_difference_as_percent_of_the_mean_size": 1.0, "mean_absolute_difference_in_changes_between_members_as_percent_of_their_mean_size": 4.8}, "CCSD(T) against ωB97M-V": {"on_each_member's_sign": {"agree": 3, "disagree": 0}, "on_each_pair's_order": {"agree": 3, "disagree": 0}, "mean_difference": 0.0733, "mean_absolute_difference_as_percent_of_the_mean_size": 0.6, "mean_absolute_difference_in_changes_between_members_as_percent_of_their_mean_size": 6.5}}}, {"quantity": "the threshold at 0 K of dissociative attachment, with the electron on what remains, in eV", "methods_and_checks": ["A threshold is the least energy that an electron has to bring for the parts at rest, with no barrier or resonance calculated, and a negative one means that the step gives out energy. Single points in PySCF, in a triple-zeta basis with diffuse functions (quadruple zeta for CCSD(T)), on ωB97X-D3(BJ) structures, with a shared spin–orbit shift and, unless the value is vertical, zero-point energy. A member may never have been made. Each ion has the lowest form that any start reached. Other isomers weren't searched for, and may lie lower. Thresholds of attachment aren't checked against measurements."], "members": [{"member": "e⁻ + HfCpCl → HfCl⁻ + Cp", "note": "The methods disagree on the spin of HfCpCl: the triplet is lower in r²SCAN-D4, by up to 0.03 eV. The relaxed HfCpCl is taken as the singlet in every method. In ωB97M-V, HfCpCl is a mixture of spins (⟨S²⟩ is 0.45, against 0.00 for a pure singlet), and no energy is corrected for that.", "ωB97M-V": 4.3, "PBE0-D3(BJ)": 4.19, "r²SCAN-D4": 4.12, "B2GP-PLYP-D3(BJ)": 4.4, "CCSD(T)": 4.2}, {"member": "e⁻ + HfCpCl2 → HfCl2⁻ + Cp", "ωB97M-V": 3.29, "PBE0-D3(BJ)": 3.41, "r²SCAN-D4": 3.45, "B2GP-PLYP-D3(BJ)": 3.45, "CCSD(T)": 3.29}, {"member": "e⁻ + HfCpCl3 → HfCl3⁻ + Cp", "ωB97M-V": 3.22, "PBE0-D3(BJ)": 3.24, "r²SCAN-D4": 3.21, "B2GP-PLYP-D3(BJ)": 3.36}], "agreement": {"margin": 0.05, "all methods": {"on_each_member's_sign": {"agree": 3, "disagree": 0}, "on_each_pair's_order": {"agree": 3, "disagree": 0}}, "PBE0-D3(BJ) against ωB97M-V": {"on_each_member's_sign": {"agree": 3, "disagree": 0}, "on_each_pair's_order": {"agree": 3, "disagree": 0}, "mean_difference": 0.01, "mean_absolute_difference_as_percent_of_the_mean_size": 2.3, "mean_absolute_difference_in_changes_between_members_as_percent_of_their_mean_size": 21.3}, "r²SCAN-D4 against ωB97M-V": {"on_each_member's_sign": {"agree": 3, "disagree": 0}, "on_each_pair's_order": {"agree": 3, "disagree": 0}, "mean_difference": -0.01, "mean_absolute_difference_as_percent_of_the_mean_size": 3.2, "mean_absolute_difference_in_changes_between_members_as_percent_of_their_mean_size": 31.5}, "B2GP-PLYP-D3(BJ) against ωB97M-V": {"on_each_member's_sign": {"agree": 3, "disagree": 0}, "on_each_pair's_order": {"agree": 3, "disagree": 0}, "mean_difference": 0.133, "mean_absolute_difference_as_percent_of_the_mean_size": 3.7, "mean_absolute_difference_in_changes_between_members_as_percent_of_their_mean_size": 5.6}, "CCSD(T) against ωB97M-V": {"on_each_member's_sign": {"agree": 2, "disagree": 0}, "on_each_pair's_order": {"agree": 1, "disagree": 0}, "mean_difference": -0.05, "mean_absolute_difference_as_percent_of_the_mean_size": 1.3, "mean_absolute_difference_in_changes_between_members_as_percent_of_their_mean_size": 9.9}}}]}